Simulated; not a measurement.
{"material": "amorphous HfO₂ on Ga₂AsSb", "family": "amorphous insulators on silicon, germanium and other cubic channels", "design": {"channel": "Ga2AsSb", "host": "Hf", "guest": null, "share": 0.3, "nitrogen": 0}, "what": "one periodic stack of amorphous HfO₂ and Ga₂AsSb(001), with two interfaces", "formula": "Ga48Hf46As20O104Sb20", "method": "A stack is periodic, with two abrupt interfaces on Ga₂AsSb(001), and has no native oxide, interlayer, hydrogen or fixed charge. Both of the channel's faces end in Ga. The insulator has just enough extra anions to take the electrons of the faces' cut bonds. The channel is an unstrained, ordered cell of eight atoms, and not a random alloy. The insulator was melted and quenched between the faces by the learned potential PET-MAD, with every mass set to 25 u, under restraints that keep the channel whole, its back bonds free of anions, the anions apart and the film unpolarised. Then r²SCAN relaxed it for up to about eight steps at one k-point, with the channel's inner planes held, and lined up the two sides by the potentials at their atoms. The insulator's edges are medians over 6 cells of the glass alone, which PET-MAD quenched and r²SCAN relaxed. They are from PBE0 with 1/ε∞ of exact exchange, in one snapshot of PET-MAD's zero-point and 300 K vibrations. The channel's edges are HSE06's at r²SCAN's lattice, with the valence edge raised as spin–orbit coupling raises r²SCAN's. The code is our DFT code, but for the channel's lattice and spin–orbit shift and the glass's ε∞, which are VASP's.", "check_against_measurements": {"summary": "This method failed its check, against internal photoemission from one group on 12 channels and photoemission from seven groups on silicon. Between channels, a change in the insulator's conduction edge over the channel's valence edge was 0.68 eV off (root mean square), where 0.5 was allowed and predicting no change gives 0.70. A change of insulator was 0.69 eV off for electrons, against 0.64, and 0.87 for holes, against 0.92. Without silica, both were about twice as far off as predicting no change. Against internal photoemission, the conduction edges of insulators other than silica lay 0.5 eV too low on silicon, on average, and 0.5 eV too high on germanium. Barriers for holes were 0.7 eV too high on average, and Al₂O₃'s and HfO₂'s on silicon 0.9 to 2.3 eV too high. Nine of the alloy channels weren't compared, SiGe among them. The channel's gap, which the barrier for electrons subtracts, is unchecked, as are the density, the permittivity and the bonds.", "properties": {}}, "caveats": ["The potential feels no long-range field, and it sets where the ions near the interface end up, and so the interface's dipole. Melting eight pairs again in r²SCAN moved their mean barriers by up to 0.7 eV, and the standard errors leave that out.", "A stack has a gap if r²SCAN gives it over 0.3 eV at its one k-point. The others are averaged in, and the mean is unsound if they are the majority.", "By our own rule, a cell is partly crystallised if its cations' strongest Bragg peak is over half a perfect crystal's. Glassy ones have 0.15 to 0.4 of it, and some lie between.", "The hybrid's gaps of these glasses can miss those of real films by about 2 eV either way. Silica's is 9.9 eV against a measured 8.9 (Afanas'ev and Stesmans, 2000)."], "this_stack": {"electron_barrier_ev": 2.519, "hole_barrier_ev": 3.308, "r2scan_gap_at_one_k_point_ev": 1.342}, "mean_of_all_stacks": {"electron_barrier_ev": 2.563, "hole_barrier_ev": 3.264, "percent_with_a_gap": 100.0}, "partly_crystallised": false, "strongest_bragg_peak_of_the_cations": 0.236, "mean_atom_of_the_channel_faces": {"bonds_to_insulator_anions": 2.062, "bonds_to_insulator_cations": 0.0, "bonds_along_the_face": 0.0, "share_with_under_four_bonds": 0.0}, "largest_force_left_ev_angstrom": 0.038, "quench_ps": 14.1, "structure_from_learned_potential": {"lattice_angstrom": [[11.814, 0.0, 0.0], [0.0, 11.814, 0.0], [0.0, 0.0, 31.856]], "sites_fractional": [["Ga", 0.0048, 0.9733, 0.4585], ["Ga", 0.2673, 0.2842, 0.4605], ["Ga", 0.0315, 0.5121, 0.4553], ["Ga", 0.2327, 0.7302, 0.4626], ["Ga", 0.5332, 0.0243, 0.4698], ["Ga", 0.7302, 0.247, 0.458], ["Ga", 0.4807, 0.4771, 0.4678], ["Ga", 0.7785, 0.7935, 0.4667], ["As", 0.1378, 0.3819, 0.4116], ["Sb", 0.379, 0.1228, 0.4214], ["As", 0.1307, 0.8646, 0.4139], ["Sb", 0.3839, 0.6256, 0.4183], ["As", 0.6162, 0.3776, 0.4169], ["Sb", 0.8852, 0.1284, 0.4192], ["As", 0.6379, 0.8905, 0.4198], ["Sb", 0.8673, 0.6268, 0.4209], ["Ga", 0.0144, 0.2529, 0.3706], ["Ga", 0.244, 0.0011, 0.3719], ["Ga", 0.0046, 0.7453, 0.3709], ["Ga", 0.2497, 0.5103, 0.3686], ["Ga", 0.5067, 0.246, 0.3714], ["Ga", 0.7485, 0.0083, 0.3708], ["Ga", 0.5173, 0.7568, 0.3732], ["Ga", 0.738, 0.5011, 0.3718], ["As", 0.125, 0.125, 0.3245], ["Sb", 0.375, 0.375, 0.3245], ["As", 0.125, 0.625, 0.3245], ["Sb", 0.375, 0.875, 0.3245], ["As", 0.625, 0.125, 0.3245], ["Sb", 0.875, 0.375, 0.3245], ["As", 0.625, 0.625, 0.3245], ["Sb", 0.875, 0.875, 0.3245], ["Ga", 0.0087, 0.0, 0.2781], ["Ga", 0.2413, 0.25, 0.2781], ["Ga", 0.0087, 0.5, 0.2781], ["Ga", 0.2413, 0.75, 0.2781], ["Ga", 0.5087, 0.0, 0.2781], ["Ga", 0.7413, 0.25, 0.2781], ["Ga", 0.5087, 0.5, 0.2781], ["Ga", 0.7413, 0.75, 0.2781], ["As", 0.125, 0.375, 0.2318], ["Sb", 0.375, 0.125, 0.2318], ["As", 0.125, 0.875, 0.2318], ["Sb", 0.375, 0.625, 0.2318], ["As", 0.625, 0.375, 0.2318], ["Sb", 0.875, 0.125, 0.2318], ["As", 0.625, 0.875, 0.2318], ["Sb", 0.875, 0.625, 0.2318], ["Ga", 0.0087, 0.25, 0.1854], ["Ga", 0.2413, 0.0, 0.1854], ["Ga", 0.0087, 0.75, 0.1854], ["Ga", 0.2413, 0.5, 0.1854], ["Ga", 0.5087, 0.25, 0.1854], ["Ga", 0.7413, 0.0, 0.1854], ["Ga", 0.5087, 0.75, 0.1854], ["Ga", 0.7413, 0.5, 0.1854], ["As", 0.125, 0.125, 0.1391], ["Sb", 0.375, 0.375, 0.1391], ["As", 0.125, 0.625, 0.1391], ["Sb", 0.375, 0.875, 0.1391], ["As", 0.625, 0.125, 0.1391], ["Sb", 0.875, 0.375, 0.1391], ["As", 0.625, 0.625, 0.1391], ["Sb", 0.875, 0.875, 0.1391], ["Ga", 0.006, 0.0001, 0.0936], ["Ga", 0.2434, 0.2545, 0.09], ["Ga", 0.0089, 0.4981, 0.093], ["Ga", 0.2503, 0.741, 0.0944], ["Ga", 0.5092, 0.0026, 0.0919], ["Ga", 0.7463, 0.2408, 0.0908], ["Ga", 0.5081, 0.5015, 0.0895], ["Ga", 0.7412, 0.7501, 0.09], ["As", 0.1207, 0.3798, 0.0434], ["Sb", 0.391, 0.1376, 0.0434], ["As", 0.1293, 0.8686, 0.0552], ["Sb", 0.3772, 0.6336, 0.0395], ["As", 0.6304, 0.3688, 0.0461], ["Sb", 0.8781, 0.1153, 0.0416], ["As", 0.6304, 0.8897, 0.0433], ["Sb", 0.872, 0.6111, 0.0448], ["Ga", 0.0115, 0.2446, 0.9955], ["Ga", 0.2293, 0.0113, 0.0155], ["Ga", 0.018, 0.7455, 0.0097], ["Ga", 0.206, 0.5384, 0.9989], ["Ga", 0.5357, 0.2527, 0.9908], ["Ga", 0.7241, 0.0305, 0.988], ["Ga", 0.529, 0.7621, 0.9968], ["Ga", 0.7845, 0.4408, 0.0004], ["O", 0.0139, 0.4638, 0.5867], ["O", 0.1479, 0.6841, 0.8422], ["O", 0.0596, 0.9063, 0.8114], ["Hf", 0.1566, 0.367, 0.7293], ["Hf", 0.9025, 0.0757, 0.5897], ["O", 0.2998, 0.3905, 0.8708], ["Hf", 0.1351, 0.6416, 0.909], ["O", 0.0535, 0.9712, 0.5909], ["O", 0.7771, 0.5379, 0.5465], ["O", 0.8537, 0.3543, 0.7945], ["Hf", 0.4908, 0.8844, 0.8054], ["Hf", 0.7378, 0.0036, 0.6849], ["Hf", 0.2482, 0.2247, 0.8413], ["O", 0.5859, 0.2228, 0.6596], ["O", 0.8124, 0.1153, 0.6422], ["O", 0.4339, 0.9253, 0.6167], ["Hf", 0.8799, 0.8531, 0.9217], ["O", 0.8459, 0.1485, 0.8934], ["O", 0.6605, 0.1709, 0.9655], ["O", 0.6434, 0.2179, 0.8013], ["Hf", 0.7192, 0.5752, 0.6644], ["O", 0.3037, 0.297, 0.785], ["O", 0.6553, 0.9916, 0.8528], ["O", 0.9135, 0.8599, 0.485], ["O", 0.0537, 0.2495, 0.7502], ["O", 0.4416, 0.5, 0.7141], ["O", 0.7751, 0.3123, 0.5086], ["O", 0.2239, 0.4956, 0.7653], ["O", 0.1914, 0.8915, 0.6736], ["O", 0.1131, 0.6249, 0.6488], ["O", 0.6759, 0.8911, 0.7778], ["O", 0.732, 0.7428, 0.906], ["O", 0.6707, 0.906, 0.6157], ["O", 0.2992, 0.3152, 0.6976], ["O", 0.247, 0.2008, 0.9052], ["O", 0.2535, 0.2708, 0.571], ["Hf", 0.6529, 0.2244, 0.5473], ["O", 0.2195, 0.9482, 0.887], ["Hf", 0.0167, 0.49, 0.6504], ["O", 0.6054, 0.6415, 0.9752], ["O", 0.9992, 0.9891, 0.9164], ["O", 0.1095, 0.1036, 0.8492], ["O", 0.797, 0.8591, 0.6994], ["O", 0.4032, 0.6082, 0.7909], ["O", 0.0698, 0.9969, 0.5108], ["O", 0.8432, 0.4711, 0.643], ["O", 0.1078, 0.6548, 0.9749], ["Hf", 0.5031, 0.073, 0.6361], ["O", 0.8684, 0.319, 0.9766], ["Hf", 0.4739, 0.353, 0.6823], ["O", 0.1016, 0.3217, 0.847], ["O", 0.0454, 0.7074, 0.5566], ["O", 0.0266, 0.4831, 0.7172], ["Hf", 0.5483, 0.7911, 0.6326], ["Hf", 0.4615, 0.6768, 0.7227], ["O", 0.984, 0.1958, 0.56], ["Hf", 0.9458, 0.0512, 0.8578], ["O", 0.6219, 0.1529, 0.4866], ["O", 0.6166, 0.7096, 0.6881], ["O", 0.2663, 0.5208, 0.5599], ["Hf", 0.7446, 0.2981, 0.6531], ["Hf", 0.1101, 0.5599, 0.5449], ["O", 0.7685, 0.3011, 0.5899], ["Hf", 0.676, 0.9433, 0.5562], ["O", 0.9904, 0.7325, 0.8952], ["Hf", 0.1641, 0.364, 0.9112], ["Hf", 0.2355, 0.6765, 0.7854], ["O", 0.0787, 0.7101, 0.7623], ["O", 0.3124, 0.8316, 0.8044], ["O", 0.5287, 0.3304, 0.5532], ["Hf", 0.7719, 0.27, 0.9247], ["O", 0.0511, 0.492, 0.8939], ["Hf", 0.2121, 0.9591, 0.8264], ["Hf", 0.4661, 0.1933, 0.7922], ["O", 0.9973, 0.4569, 0.5086], ["O", 0.412, 0.713, 0.6596], ["O", 0.9229, 0.8281, 0.9784], ["O", 0.6591, 0.6497, 0.6122], ["O", 0.3423, 0.1181, 0.6468], ["Hf", 0.7278, 0.7607, 0.7446], ["O", 0.5718, 0.7622, 0.8429], ["O", 0.4641, 0.3246, 0.948], ["Hf", 0.4639, 0.3672, 0.8896], ["Hf", 0.1432, 0.1333, 0.5471], ["O", 0.4312, 0.2264, 0.8516], ["O", 0.7341, 0.9482, 0.9376], ["O", 0.276, 0.0158, 0.5608], ["Hf", 0.9856, 0.7637, 0.8291], ["O", 0.292, 0.7986, 0.508], ["O", 0.5196, 0.946, 0.5202], ["O", 0.5043, 0.8424, 0.9456], ["Hf", 0.8715, 0.4054, 0.5502], ["O", 0.9657, 0.5643, 0.8129], ["O", 0.7717, 0.0845, 0.5483], ["Hf", 0.565, 0.6, 0.8238], ["O", 0.7046, 0.7832, 0.5195], ["Hf", 0.7023, 0.3629, 0.8316], ["O", 0.8612, 0.7362, 0.7829], ["Hf", 0.3467, 0.8684, 0.9188], ["Hf", 0.6159, 0.8764, 0.8948], ["Hf", 0.2449, 0.2624, 0.6369], ["O", 0.4779, 0.8219, 0.7491], ["O", 0.1399, 0.1377, 0.6202], ["O", 0.1215, 0.1074, 0.9913], ["O", 0.573, 0.9845, 0.6819], ["O", 0.824, 0.6232, 0.7112], ["Hf", 0.7024, 0.0513, 0.7975], ["O", 0.2852, 0.6965, 0.7231], ["O", 0.8791, 0.8916, 0.8557], ["Hf", 0.1453, 0.0774, 0.9292], ["O", 0.5222, 0.4213, 0.8157], ["Hf", 0.2231, 0.9843, 0.6236], ["O", 0.1747, 0.2073, 0.4947], ["O", 0.7686, 0.097, 0.7348], ["O", 0.5246, 0.0407, 0.782], ["O", 0.6334, 0.3089, 0.8854], ["Hf", 0.2376, 0.7375, 0.661], ["O", 0.8682, 0.1099, 0.8047], ["O", 0.3085, 0.0871, 0.8059], ["O", 0.1373, 0.6116, 0.4817], ["O", 0.5121, 0.759, 0.5708], ["O", 0.5783, 0.0952, 0.5803], ["O", 0.8424, 0.2968, 0.7015], ["O", 0.5373, 0.553, 0.5134], ["O", 0.2237, 0.4942, 0.9436], ["O", 0.49, 0.3001, 0.7425], ["Hf", 0.8884, 0.2269, 0.7551], ["O", 0.2824, 0.7198, 0.9144], ["O", 0.5232, 0.5392, 0.889], ["O", 0.6319, 0.4321, 0.6687], ["O", 0.2547, 0.8133, 0.6003], ["Hf", 0.9551, 0.6054, 0.7531], ["O", 0.3663, 0.3811, 0.4909], ["O", 0.0595, 0.2496, 0.9386], ["Hf", 0.9684, 0.4208, 0.8441], ["Hf", 0.6585, 0.591, 0.9223], ["O", 0.7108, 0.5321, 0.8395], ["O", 0.1148, 0.3565, 0.662], ["Hf", 0.9997, 0.8624, 0.545], ["O", 0.8552, 0.9086, 0.5696], ["O", 0.391, 0.3649, 0.6248], ["Hf", 0.6414, 0.6416, 0.5475], ["O", 0.8371, 0.3676, 0.8755], ["O", 0.2683, 0.9709, 0.9607], ["O", 0.4483, 0.9188, 0.8713], ["Hf", 0.3698, 0.3869, 0.5588], ["Hf", 0.3928, 0.4388, 0.7713], ["O", 0.7307, 0.4544, 0.945], ["Hf", 0.3712, 0.8679, 0.5543], ["O", 0.6126, 0.6362, 0.764]]}, "structure_after_r2scan": {"lattice_angstrom": [[11.814, 0.0, 0.0], [0.0, 11.814, 0.0], [0.0, 0.0, 31.856]], "sites_fractional": [["Ga", 0.9996, 0.9726, 0.4602], ["Ga", 0.2633, 0.2832, 0.4608], ["Ga", 0.0278, 0.5113, 0.4558], ["Ga", 0.2268, 0.7312, 0.4633], ["Ga", 0.5295, 0.0233, 0.4714], ["Ga", 0.7259, 0.2452, 0.4587], ["Ga", 0.4757, 0.473, 0.4684], ["Ga", 0.7742, 0.7929, 0.4682], ["As", 0.1356, 0.3828, 0.4119], ["Sb", 0.3762, 0.1221, 0.4225], ["As", 0.1254, 0.8648, 0.4149], ["Sb", 0.3805, 0.6258, 0.4198], ["As", 0.6123, 0.3752, 0.4173], ["Sb", 0.8827, 0.1285, 0.4205], ["As", 0.6357, 0.8915, 0.4212], ["Sb", 0.8639, 0.6263, 0.4218], ["Ga", 0.013, 0.2518, 0.3708], ["Ga", 0.2423, 0.0, 0.3722], ["Ga", 0.0022, 0.7437, 0.371], ["Ga", 0.2497, 0.5103, 0.3688], ["Ga", 0.5041, 0.2431, 0.3713], ["Ga", 0.7477, 0.0077, 0.3712], ["Ga", 0.5154, 0.755, 0.3737], ["Ga", 0.736, 0.4996, 0.3721], ["As", 0.125, 0.125, 0.3245], ["Sb", 0.375, 0.375, 0.3245], ["As", 0.125, 0.625, 0.3245], ["Sb", 0.375, 0.875, 0.3245], ["As", 0.625, 0.125, 0.3245], ["Sb", 0.875, 0.375, 0.3245], ["As", 0.625, 0.625, 0.3245], ["Sb", 0.875, 0.875, 0.3245], ["Ga", 0.0087, 0.0, 0.2781], ["Ga", 0.2413, 0.25, 0.2781], ["Ga", 0.0087, 0.5, 0.2781], ["Ga", 0.2413, 0.75, 0.2781], ["Ga", 0.5087, 0.0, 0.2781], ["Ga", 0.7413, 0.25, 0.2781], ["Ga", 0.5087, 0.5, 0.2781], ["Ga", 0.7413, 0.75, 0.2781], ["As", 0.125, 0.375, 0.2318], ["Sb", 0.375, 0.125, 0.2318], ["As", 0.125, 0.875, 0.2318], ["Sb", 0.375, 0.625, 0.2318], ["As", 0.625, 0.375, 0.2318], ["Sb", 0.875, 0.125, 0.2318], ["As", 0.625, 0.875, 0.2318], ["Sb", 0.875, 0.625, 0.2318], ["Ga", 0.0087, 0.25, 0.1854], ["Ga", 0.2413, 0.0, 0.1854], ["Ga", 0.0087, 0.75, 0.1854], ["Ga", 0.2413, 0.5, 0.1854], ["Ga", 0.5087, 0.25, 0.1854], ["Ga", 0.7413, 0.0, 0.1854], ["Ga", 0.5087, 0.75, 0.1854], ["Ga", 0.7413, 0.5, 0.1854], ["As", 0.125, 0.125, 0.1391], ["Sb", 0.375, 0.375, 0.1391], ["As", 0.125, 0.625, 0.1391], ["Sb", 0.375, 0.875, 0.1391], ["As", 0.625, 0.125, 0.1391], ["Sb", 0.875, 0.375, 0.1391], ["As", 0.625, 0.625, 0.1391], ["Sb", 0.875, 0.875, 0.1391], ["Ga", 0.0038, 0.0015, 0.0936], ["Ga", 0.2418, 0.256, 0.0899], ["Ga", 0.0071, 0.4988, 0.093], ["Ga", 0.2492, 0.7422, 0.0944], ["Ga", 0.5084, 0.0027, 0.0921], ["Ga", 0.7427, 0.2435, 0.0911], ["Ga", 0.5054, 0.504, 0.0894], ["Ga", 0.7398, 0.7502, 0.0902], ["As", 0.1175, 0.3802, 0.0432], ["Sb", 0.3868, 0.1355, 0.0438], ["As", 0.125, 0.8683, 0.0555], ["Sb", 0.3729, 0.6337, 0.0388], ["As", 0.6241, 0.3695, 0.0463], ["Sb", 0.8715, 0.1152, 0.0421], ["As", 0.628, 0.888, 0.0436], ["Sb", 0.8669, 0.6096, 0.0451], ["Ga", 0.0044, 0.2439, 0.9966], ["Ga", 0.2235, 0.0119, 0.0162], ["Ga", 0.0112, 0.7458, 0.0108], ["Ga", 0.2002, 0.5394, 0.999], ["Ga", 0.525, 0.2523, 0.9919], ["Ga", 0.7159, 0.0298, 0.9893], ["Ga", 0.5244, 0.7606, 0.9967], ["Ga", 0.7768, 0.4417, 0.0006], ["O", 0.0049, 0.468, 0.5881], ["O", 0.1378, 0.6812, 0.8433], ["O", 0.0485, 0.9036, 0.8126], ["Hf", 0.1444, 0.3673, 0.7296], ["Hf", 0.8977, 0.0799, 0.5909], ["O", 0.2873, 0.391, 0.8713], ["Hf", 0.1251, 0.6415, 0.9096], ["O", 0.0466, 0.9742, 0.5925], ["O", 0.7711, 0.5364, 0.5477], ["O", 0.8395, 0.3593, 0.7953], ["Hf", 0.48, 0.8827, 0.8068], ["Hf", 0.7343, 0.0068, 0.6863], ["Hf", 0.235, 0.2254, 0.8415], ["O", 0.5758, 0.2307, 0.6587], ["O", 0.8094, 0.1161, 0.6437], ["O", 0.4269, 0.9254, 0.6188], ["Hf", 0.8711, 0.8518, 0.9235], ["O", 0.8392, 0.1472, 0.8983], ["O", 0.6511, 0.1706, 0.968], ["O", 0.6308, 0.2182, 0.803], ["Hf", 0.7097, 0.5779, 0.6651], ["O", 0.29, 0.2983, 0.7856], ["O", 0.651, 0.9948, 0.8558], ["O", 0.9066, 0.8618, 0.4877], ["O", 0.0412, 0.2509, 0.7516], ["O", 0.4312, 0.5014, 0.7155], ["O", 0.7694, 0.3124, 0.5092], ["O", 0.2125, 0.4969, 0.7653], ["O", 0.184, 0.8965, 0.6749], ["O", 0.1016, 0.6283, 0.6518], ["O", 0.6643, 0.89, 0.7815], ["O", 0.7241, 0.7433, 0.9071], ["O", 0.6558, 0.9053, 0.6181], ["O", 0.2891, 0.3163, 0.6988], ["O", 0.2366, 0.2016, 0.9053], ["O", 0.2476, 0.2724, 0.5717], ["Hf", 0.6473, 0.2258, 0.5479], ["O", 0.2131, 0.9499, 0.8866], ["Hf", 0.0074, 0.4923, 0.6515], ["O", 0.5972, 0.6411, 0.973], ["O", 0.9917, 0.9875, 0.9181], ["O", 0.0977, 0.1032, 0.8503], ["O", 0.7833, 0.8589, 0.7013], ["O", 0.3898, 0.6066, 0.7927], ["O", 0.064, 0.9973, 0.5126], ["O", 0.8334, 0.4699, 0.6459], ["O", 0.1002, 0.6543, 0.9762], ["Hf", 0.498, 0.0738, 0.6369], ["O", 0.8598, 0.3192, 0.9778], ["Hf", 0.4646, 0.3552, 0.6828], ["O", 0.088, 0.3225, 0.8476], ["O", 0.0383, 0.7097, 0.5582], ["O", 0.0132, 0.4827, 0.7188], ["Hf", 0.5361, 0.7845, 0.6313], ["Hf", 0.4489, 0.6763, 0.7225], ["O", 0.9795, 0.2006, 0.5612], ["Hf", 0.9345, 0.0511, 0.8602], ["O", 0.6167, 0.153, 0.488], ["O", 0.6038, 0.7081, 0.6884], ["O", 0.2575, 0.5221, 0.5611], ["Hf", 0.7342, 0.3051, 0.6538], ["Hf", 0.1023, 0.5619, 0.5453], ["O", 0.7642, 0.301, 0.5909], ["Hf", 0.6718, 0.9445, 0.5585], ["O", 0.9806, 0.7316, 0.8967], ["Hf", 0.1522, 0.3647, 0.9116], ["Hf", 0.2238, 0.6764, 0.7858], ["O", 0.0653, 0.7086, 0.7642], ["O", 0.3014, 0.832, 0.8056], ["O", 0.5221, 0.3292, 0.5561], ["Hf", 0.7609, 0.27, 0.9265], ["O", 0.0372, 0.4918, 0.8954], ["Hf", 0.1996, 0.9603, 0.8263], ["Hf", 0.4537, 0.1924, 0.7928], ["O", 0.9927, 0.4562, 0.5093], ["O", 0.3997, 0.7127, 0.6603], ["O", 0.9142, 0.828, 0.9801], ["O", 0.6502, 0.6483, 0.6121], ["O", 0.3378, 0.1227, 0.647], ["Hf", 0.7132, 0.762, 0.7461], ["O", 0.5615, 0.7603, 0.8446], ["O", 0.4523, 0.3248, 0.9493], ["Hf", 0.4513, 0.3675, 0.8908], ["Hf", 0.1378, 0.1357, 0.5474], ["O", 0.4193, 0.2283, 0.8517], ["O", 0.7249, 0.9463, 0.9398], ["O", 0.2708, 0.019, 0.5623], ["Hf", 0.9731, 0.7621, 0.8303], ["O", 0.283, 0.8031, 0.5089], ["O", 0.5141, 0.9465, 0.5224], ["O", 0.4953, 0.8462, 0.9471], ["Hf", 0.8672, 0.4038, 0.5502], ["O", 0.9513, 0.5664, 0.8146], ["O", 0.7676, 0.0853, 0.5497], ["Hf", 0.5505, 0.5998, 0.8248], ["O", 0.6984, 0.7828, 0.5211], ["Hf", 0.6892, 0.3634, 0.833], ["O", 0.8476, 0.7371, 0.7841], ["Hf", 0.3378, 0.8701, 0.9194], ["Hf", 0.6079, 0.8764, 0.8961], ["Hf", 0.2379, 0.2658, 0.6375], ["O", 0.4718, 0.8184, 0.7506], ["O", 0.1335, 0.1407, 0.622], ["O", 0.1146, 0.107, 0.9927], ["O", 0.5702, 0.0045, 0.6859], ["O", 0.8104, 0.6253, 0.7128], ["Hf", 0.6914, 0.0515, 0.7996], ["O", 0.2742, 0.7015, 0.7242], ["O", 0.8695, 0.8917, 0.8574], ["Hf", 0.1373, 0.0774, 0.9299], ["O", 0.5124, 0.4214, 0.816], ["Hf", 0.2169, 0.9882, 0.6246], ["O", 0.1692, 0.2077, 0.4951], ["O", 0.7668, 0.0913, 0.7383], ["O", 0.5138, 0.0393, 0.7851], ["O", 0.6213, 0.3094, 0.887], ["Hf", 0.2265, 0.7421, 0.6614], ["O", 0.8545, 0.118, 0.8094], ["O", 0.297, 0.0881, 0.8066], ["O", 0.1314, 0.6125, 0.4826], ["O", 0.4992, 0.7539, 0.5707], ["O", 0.576, 0.0958, 0.5817], ["O", 0.8228, 0.2942, 0.7044], ["O", 0.5321, 0.5477, 0.5146], ["O", 0.2144, 0.4934, 0.9439], ["O", 0.4782, 0.2996, 0.7429], ["Hf", 0.8763, 0.2285, 0.7576], ["O", 0.2707, 0.7228, 0.9164], ["O", 0.5068, 0.5382, 0.8903], ["O", 0.6217, 0.4375, 0.6712], ["O", 0.2475, 0.816, 0.6018], ["Hf", 0.9406, 0.6057, 0.7544], ["O", 0.361, 0.3787, 0.4925], ["O", 0.0523, 0.2489, 0.9401], ["Hf", 0.9559, 0.422, 0.8455], ["Hf", 0.6502, 0.5881, 0.9199], ["O", 0.6948, 0.5337, 0.8458], ["O", 0.1058, 0.3598, 0.6628], ["Hf", 0.9911, 0.864, 0.5468], ["O", 0.8476, 0.9092, 0.5734], ["O", 0.3804, 0.3725, 0.6261], ["Hf", 0.6356, 0.6394, 0.5474], ["O", 0.8259, 0.3632, 0.8762], ["O", 0.2608, 0.9733, 0.961], ["O", 0.4415, 0.9189, 0.8723], ["Hf", 0.3629, 0.389, 0.5595], ["Hf", 0.3808, 0.4379, 0.7718], ["O", 0.7219, 0.4553, 0.9455], ["Hf", 0.364, 0.8702, 0.5546], ["O", 0.6024, 0.6333, 0.7658]]}, "definitions": "The barrier for holes is the channel's valence edge less the insulator's, and that for electrons is the insulator's conduction edge less the channel's. By our own rule, the glass's valence edge passes over one filled level for every 20 anions, which in oxides usually puts it 0.2 to 0.7 eV under the highest, and with nitrogen can put it further. Its conduction edge passes over up to as many empty levels that are spread over fewer than ten atoms.", "run_times": ["r²SCAN and HSE06 on the channel's crystal in our DFT code (8 atoms): 91 s on 16 vCPUs (AMD EPYC).", "melt, quench and vibrations of the glass with PET-MAD, 6 runs (99 atoms): 858 to 1,550 s each on 4 vCPUs (AMD EPYC, Intel Xeon).", "r²SCAN relaxation of the glass in our DFT code, 6 runs (99 atoms): 121 to 575 s each on 16 vCPUs (AMD EPYC, Intel Xeon).", "levels of the glass in our DFT code, once with HSE06 and twice with dielectric-dependent PBE0, 6 runs (99 atoms): 457 to 883 s each on 16 vCPUs (AMD EPYC, Intel Xeon).", "melt and quench of the insulator on the channel with PET-MAD, 10 runs (238 atoms): 566 to 1,304 s each on 16 vCPUs (AMD EPYC, Intel Xeon).", "r²SCAN relaxation of the stack in our DFT code, 10 runs (238 atoms): 305 to 1,353 s each on 16 vCPUs (AMD EPYC, Intel Xeon)."]}